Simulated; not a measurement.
{"formula": "BaYF5", "space_group": "P4/mmm", "property": "orbital make-up of the electronic states", "method": {"name": "r²SCAN, with Löwdin's projections of the states", "program": "our DFT code", "known_error": "In our tests on 61 crystals, our DFT code and VASP agreed within 0.05 eV on a centre and 1 point on a share nine times in ten, but another choice of orbitals often changes a share by 10 to 60% of itself, and typically moves a centre by 0.1 eV, or by 0.3 for an early metal's d and 0.7 for a metal's p."}, "notes": ["Our DFT code projects the states on free atoms' orbitals, made orthogonal by Löwdin's method, and our own script averages over energy, so counts and shares are approximate.", "A shell's centre is the mean energy of the middle 80% of its filled states, over all its element's atoms, and its marks are the means around their 10% and 90% points. Its count includes its share of the bonds, so a formally empty shell has one too.", "What a shell has below the lowest energy that is counted, as in the 2s bands of N, O and F, is left out, so its count can be short.", "Energies are from the valence-band top, and states are counted down to −12 eV, or −17 for Ba 5p. A shell may have gaps between its marks, so its centre is a mean and needn't be a level. Weight in a distant band can pull a mark far out, and the centre too.", "The shares of the highest filled and the lowest empty state are means over any states that are degenerate with them. Those within 0.3 eV can differ, since a flatter band nearby can outweigh that state.", "The rest of the states lies in shells that aren't named, such as most elements' outer s, or in no orbital, as between the atoms. Most metals' empty p shells aren't projected on, so their neighbours' counts and shares take in part of that weight.", "The empty d shell of Ba is projected on for the shares, and not for the counts.", "The d shells of Ba and Y are wide enough to take in part of the neighbours' states, so their weight in the filled states can be too high.", "These states are calculated without spin–orbit coupling, which would split Ba 5p.", "The remaining notes are on the crystal's structure and ground state.", "The gap of a halide in r²SCAN is typically 25 to 35% too narrow, by our tests."], "values": {"filled_shells": {"Ba 5p": {"electrons_per_atom": 5.9, "centre_eV": -8.58, "lower_mark_eV": -8.9, "upper_mark_eV": -7.1}, "Y 4d": {"electrons_per_atom": 0.9, "centre_eV": -2.87, "lower_mark_eV": -3.4, "upper_mark_eV": -1.8}, "F 2p": {"electrons_per_atom": 5.7, "centre_eV": -1.76, "lower_mark_eV": -3.1, "upper_mark_eV": -0.3}}, "shares_within_0.3_eV_of_the_valence_band_top_percent": {"F 2p": 96, "Ba 5d": 1, "the rest": 2}, "shares_within_0.3_eV_of_the_conduction_band_bottom_percent": {"Y 4d": 65, "Ba 5d": 19, "F 2p": 12, "the rest": 4}, "shares_of_the_highest_filled_state_percent": {"F 2p": 99, "the rest": 1}, "shares_of_the_lowest_empty_state_percent": {"Ba 5d": 88, "Y 4d": 6, "F 2p": 1, "the rest": 5}}, "structure": {"cell": {"a": 3.859, "c": 6.629}, "sites": [["Ba", "1a", 0, 0, 0], ["Y", "1d", 0.5, 0.5, 0.5], ["F", "1c", 0.5, 0.5, 0], ["F", "4i", 0, 0.5, 0.3132]], "relaxed_in": "r²SCAN", "starting_structure": "a calculated one from the Alexandria database"}, "ground_state": {"method": "r²SCAN", "program": "our DFT code", "energy_above_hull_meV_per_atom": 31, "magnetic_order": "none"}, "notes_on_the_results": {"notes": ["The highest energy at which Ba 5p holds most of the states is −8.14 eV, and the next band begins 4.45 eV above that.", "The remaining notes are on the crystal's structure and ground state.", "Another structure of this formula, one from the Materials Project in space group C2/c, lies 23 meV per atom below the crystal."]}, "run_times": {"this_property": ["Our DFT code, r²SCAN single point with density of states, 2 runs (7 atoms, 196 k-points, 1,764-point k-mesh for the density of states): 15 to 16 s each on 4 vCPUs (AMD EPYC).", "Of these, the runs added for the analysis of the shells (methods run: r²SCAN) used 64 vCPU-seconds.", "Of these, the runs added for the analysis of the band edges (methods run: r²SCAN) used 60 vCPU-seconds.", "A calculation may also rest on runs that weren't added for it."]}}